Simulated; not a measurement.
{"step": "Co(EtCp)2* → Co(EtCp)* + (EtCp)*", "covered_by": "CH3*, 6 in the cell, or 4.0 a nm²", "abbreviations": {"EtCp": "ethylcyclopentadienyl, C7H9"}, "face": "CoSi₂(111)", "about": "Part of a network of reactions for the thermal atomic layer deposition of CoSi2 on itself. The slab was cut from the crystal at rev-vdW-DF2's lattice (a = 5.349 Å), and is 10.7 Å thick, with its lowest 50% of atoms held and Si outermost. In rev-vdW-DF2 it had the lowest surface energy of 18 endings of 9 low-index faces that aren't polar, each in its smallest cell, at chemical potentials midway between those of the film's equilibria with its two neighbouring solids. In rev-vdW-DF2's tests of this slab with Cl, CO and an adatom, a finer k-mesh than the energies' moved an energy of adsorption by up to 0.02 eV (1.6%), a wider cell (where the site was the same) by 0.01 eV (1.2%), and more held layers by 0.09 eV (7.5%), where the percentages are of those energies' mean size.", "method": "Plane-wave PAW DFT in our DFT code. rev-vdW-DF2 made the structures and vibrations, from starts that learned potentials proposed, and r²SCAN+rVV10, optB88-vdW and RPBE are single points on those structures. optB88-vdW is close kin to rev-vdW-DF2, so their agreement shows little. RPBE has no dispersion, so it binds large fragments too weakly, to the slab and to each other. A star marks what is adsorbed. Energies are electronic, with no zero-point energy unless they say so. PET-MAD ran with D3 dispersion. The slab is Co48Si96, with its lowest 72 atoms held, in a cell of 1.49 nm² by 30 Å, with a dipole correction. Its k-mesh is 2×2 shifted for structures and 3×3 shifted for energies, which are extrapolated from a Gaussian smearing of 0.2 eV. Each energy had a search for lower electronic states. rev-vdW-DF2's also tested for a magnet, and the other methods have spin only where it found one. In a bond or a structure the slab's atoms are marked (s) and the layer's (l), and z is from the slab's highest atom under the layer alone. Atoms count as bonded within 1.22 times the sum of their covalent radii plus 0.1 Å, and hollows of different stacking aren't told apart. Wavenumbers are with the slab held still, so by the reduced mass the stretch of a bond to one of its atoms is too low, by up to about half where that atom is much the lighter. The layer is held still too, so the stretch of a heavy atom's bond to one of its light atoms can be several times too low. The layer's copies are spectators, and whatever the equation names is added to them. Every structure has that same count, which stay whole on the slab but are arranged anew, and its energy is taken against the layer alone, as its own search arranged it, which needn't be the lowest way. What is added can squeeze the spectators into the rest of a small cell, which can cost more than on a wide face at this coverage. Only a metal atom that is added, bare or in a complex, may bond to spectators, and not if one of its ligands is their like. Any other bond to one counts as another species, and so as another step. Whether such a layer would form, or last at a process's temperature, isn't tested here. Each reactant and product is at its lowest found, in a cell of its own with the whole layer. But Co(EtCp)2* was sought by landing the free molecule, so a lower form may lie behind a barrier. A path may pass through such a form, and the values still count from the given one.", "the_layer_alone_in_rev-vdW-DF2": {"copies_by_their_bonds": {"C to 1 Si": 6}}, "search": "The learned potential PET-MAD began 32 scans, tried tops in 96 further arrangements of the spectators, and refined the lowest. DFT tried 4 of its lowest paths, and a lower one may exist. Moves between sites, of the spectators too, are taken to be faster than the step.", "known_errors": ["Against 15 barriers of small molecules on Ru, Rh, Ir and NiAl, derived from measurements (three are those of functionals that match molecular beams, one of them RPBE), the mean absolute error was 0.41 eV (46% of the mean size) in rev-vdW-DF2, 0.50 (55%) in r²SCAN+rVV10, 0.35 (39%) in optB88-vdW and 0.16 (18%) in RPBE. On average rev-vdW-DF2 put the 7 from the gas 0.56 eV (77%) too low, the 5 splittings on the surface 0.29 eV (31%) too low and the 3 recombinations 0.28 eV (22%) too high. In rev-vdW-DF2, 29 differences between them of over 0.2 eV (0.87 on average) were 58% off, and 86% had the right sign. So rev-vdW-DF2 missed our pass mark (0.2 eV and 25%, with differences under 50% off and 85% right in sign). RPBE met it. Trends between faces are barely tested. No measured case had a halogen, a precursor or a large ligand, or was on Mo or a silicide.", "In all 26 whole reactions that were checked against tabulated enthalpies (of metal halides, carbonyls and RuO₄), all four methods put the way from the gaseous precursor to the film too far uphill, by a mean 1.6 to 1.9 eV a molecule (47% to 57% of the mean size). Their spread doesn't show this error, and how it's shared among the steps is unknown.", "That check is of clean faces. Among spectators only two values were checked, water's binding among O on Ru and CO's barrier to burning among O on Rh (with 0.44 of a layer, against the measured 0.5), and the mean absolute error was 0.18 eV (20% of the mean size) in rev-vdW-DF2, 0.33 (37%) in r²SCAN+rVV10, 0.18 (21%) in optB88-vdW and 0.27 (30%) in RPBE. These are too few for a pass.", "A lower arrangement may exist. A fragment that is no step's reactant has seldom had such a start.", "Of 161 random states and tops on covered faces, a search twice as long from another seed found one lower by over 0.1 eV for 29 (18%), by 1.12 eV at most, and only a higher one for 25. It found one for 1 of the 2 that had none.", "In 14 random cases with no spin in the narrower cells, VASP's r²SCAN+rVV10 gave the saddles' heights over their two ends within 0.008 eV of this program's on average (1.0% of their mean size), and 0.04 eV at worst."], "outcome": "The top is a saddle that was converged on DFT's forces, with a negative curvature along its mode. DFT relaxations from its two sides gave the structures before and after it. Those could stop at 0.05 eV/Å, so either may be a shelf and no true minimum. The saddle's mode hardly changes the reacting Co–C distance, so it's mainly another motion, such as a turn, a slide or an approach to the slab.", "top_above_the_reactants_eV": {"covered": {"rev-vdW-DF2": 2.23, "r²SCAN+rVV10": 1.98, "optB88-vdW": 2.3, "RPBE": 2.94, "range": "0.96 eV, 41% of their mean size (0.32 eV without RPBE)"}, "clean": {"rev-vdW-DF2": 2.12, "r²SCAN+rVV10": 2.06, "optB88-vdW": 2.04, "RPBE": 2.23}}, "top_above_the_free_molecule_eV": {"covered": {"rev-vdW-DF2": 0.97, "r²SCAN+rVV10": 0.94, "optB88-vdW": 0.77, "RPBE": 3.26, "range": "2.49 eV, 168% of their mean size (0.20 eV without RPBE)", "signs": "agree"}, "clean": {"rev-vdW-DF2": 0.28, "r²SCAN+rVV10": 0.1, "optB88-vdW": 0.09, "RPBE": 1.66}}, "rise_of_the_top_from_the_clean_face_eV": {"rev-vdW-DF2": 0.69, "r²SCAN+rVV10": 0.84, "optB88-vdW": 0.68, "RPBE": 1.6, "range": "0.92 eV, 97% of their mean size (0.16 eV without RPBE)", "signs": "agree"}, "rates": {"about": "By transition-state theory, at kT/h over the highest in free energy of the top and the two sides, with no tunnelling, diffusion or count of equivalent paths. Where two fragments meet, a constant is per site, and is to be multiplied by both coverages. The adsorbate's atoms vibrate harmonically on a rigid slab, with imaginary modes and those under 50 cm⁻¹ raised to that, which understates the entropy of what is loosely bound. They leave out the layer's own vibrations and the entropy of its arrangements. The products apart have no energy here, so no rise to them is counted.", "°C": [200, 300, 400], "forward": {"rev-vdW-DF2_zero_point_change_to_the_top_eV": -0.16, "rev-vdW-DF2_prefactor_over_the_top_at_300_°C_per_s": "8.1e+11", "log10_rate_constant_per_s": {"rev-vdW-DF2": [-10.2, -6.3, -3.6], "r²SCAN+rVV10": [-7.5, -4.1, -1.7], "optB88-vdW": [-10.9, -6.9, -4.1], "RPBE": [-17.8, -12.6, -8.9], "range": [10.3, 8.5, 7.2], "range_without_RPBE": [3.4, 2.8, 2.4]}}, "from_the_gas": {"about": "Of an ideal gas that is trapped at every collision, and then either leaves or takes this step, on 15 sites a nm². It assumes a free way to where the path begins, which may be a ready hole in the layer, so the real chance may be orders of magnitude lower.", "collisions_per_site_and_s_at_10_Pa": [5200.0, 4700.0, 4300.0], "log10_chance_per_collision_if_the_way_in_is_free": {"rev-vdW-DF2": [-16.8, -15.1, -13.8], "r²SCAN+rVV10": [-16.5, -14.8, -13.5], "optB88-vdW": [-14.8, -13.3, -12.3], "RPBE": [-41.2, -35.2, -30.9], "range": [26.4, 21.9, 18.6], "range_without_RPBE": [2.0, 1.8, 1.5]}}}, "in_rev-vdW-DF2": {"apart": {"Co(EtCp)2*": "no bond to the slab"}, "along_the_path": {"before": {"eV_against_the_top_on_the_structures_mesh": -2.09, "parting_Co1–C12_Å": 2.07, "bonded": "it lies clear of the slab"}, "top": {"eV_against_the_top_on_the_structures_mesh": 0.0, "parting_Co1–C12_Å": 2.06, "bonded": "C to 1 Si (×2); C to 1 Co"}, "after": {"eV_against_the_top_on_the_structures_mesh": -2.34, "parting_Co1–C12_Å": 4.51, "bonded": "Co to 1 Co and 3 Si; C to 1 Si; C to 1 Co and 1 Si; C to 1 Co"}}, "at_the_top": {"bonds_to_the_slab_Å": {"C12–Si(s)": [2.0], "C14–Co(s)": [2.08], "C16–Si(s)": [2.02]}, "own_bonds_Å": {"C2–C6": 1.53, "C6–C9": 1.49, "C9–C10": 1.36, "Co1–C12": 2.06, "C10–C12": 1.48, "Co1–H13": 1.69, "C12–H13": 1.18, "Co1–C14": 2.2, "C12–C14": 1.53, "Co1–H15": 1.75, "C14–H15": 1.17, "C9–C16": 1.48, "C14–C16": 1.53, "C18–C22": 1.53, "Co1–C25": 2.06, "C22–C25": 1.5, "Co1–C26": 2.09, "C25–C26": 1.44, "Co1–C28": 2.06, "C26–C28": 1.42, "Co1–C30": 2.05, "C28–C30": 1.45, "Co1–C32": 2.07, "C25–C32": 1.44, "C30–C32": 1.42}, "bader_charge_e": -0.95, "bader_charges_e": {"Co1": 0.62, "C2": 0.03, "C6": 0.06, "C9": -0.02, "C10": -0.07, "C12": -0.59, "C14": -0.26, "C16": -0.48, "C18": 0.02, "C22": 0.07, "C25": -0.1, "C26": -0.11, "C28": -0.11, "C30": -0.12, "C32": -0.11}, "work_function_eV": {"the_layer_alone": 4.39, "with_it": 3.66}, "moment_of_the_cell_μB": 0.96, "wavenumbers_cm-1": "30i 46 49 53 68 75 82 86 92 125 133 157 177 189 223 245 263 281 317 362 373 389 417 430 487 551 578 593 610 628 659 732 760 764 766 789 793 800 806 830 848 860 862 884 918 936 964 973 996 1016 1020 1035 1036 1048 1055 1062 1108 1154 1188 1196 1225 1229 1244 1259 1286 1289 1297 1319 1332 1343 1358 1365 1394 1422 1425 1439 1444 1446 1451 1451 1540 2230 2260 2907 2926 2931 2939 2946 2977 2986 2990 3003 3008 3011 3093 3117 3123 3131 3139", "to_the_nearest_spectators_Å": ["H7–H(l) 2.08", "H17–H(l) 2.16", "H11–H(l) 2.28"], "structure_Å": "Co1 0.00 0.00 3.14; C2 -4.61 0.60 4.55; H3 -4.88 -0.34 4.04; H4 -5.49 0.94 5.11; H5 -3.80 0.38 5.26; C6 -4.17 1.68 3.54; H7 -5.00 1.87 2.84; H8 -3.96 2.62 4.06; C9 -2.97 1.28 2.75; C10 -1.80 1.99 2.66; H11 -1.63 2.96 3.12; C12 -0.82 1.32 1.79; H13 0.31 1.31 2.12; C14 -1.45 -0.04 1.48; H15 -0.89 -0.95 1.97; C16 -2.90 0.04 1.93; H17 -3.29 -0.86 2.42; C18 -0.12 -3.94 3.49; H19 -0.76 -4.83 3.61; H20 -0.26 -3.58 2.46; H21 0.93 -4.26 3.59; C22 -0.49 -2.87 4.52; H23 -1.56 -2.64 4.46; H24 -0.33 -3.28 5.54; C25 0.31 -1.60 4.40; C26 1.49 -1.39 3.61; H27 1.92 -2.09 2.89; C28 1.94 -0.06 3.84; H29 2.79 0.42 3.35; C30 1.06 0.56 4.80; H31 1.14 1.57 5.18; C32 0.07 -0.40 5.16; H33 -0.75 -0.25 5.86; Si(s) -0.45 1.99 -0.06; Co(s) -1.49 -0.03 -0.60; Si(s) -3.75 0.09 0.10; H(l) -6.85 1.05 2.38; H(l) -2.92 -2.99 2.29; H(l) -0.35 4.64 2.28"}}, "notes": ["On the clean face, the saddle's mode hardly changes the reacting Co–C distance, so it's mainly another motion, such as a turn, a slide or an approach to the slab.", "In RPBE the reactant lies above the free molecule at this structure, so barriers and rates from that state mean little there."], "doubts": ["Some of these results are doubtful; see the notes after them."], "notes_on_the_results": {"doubts": ["Co(EtCp)2* has no bond to the surface, but a Bader charge of +0.42 e in rev-vdW-DF2. The energy of such a transfer of charge depends on the cell's area, and these functionals tend to overstate it.", "Co(EtCp)2* on the clean face has no bond to the surface, but a Bader charge of +0.62 e in rev-vdW-DF2. The energy of such a transfer of charge depends on the cell's area, and these functionals tend to overstate it."]}, "run_times": ["a search for a fragment's layers with the learned potential PET-MAD (224 atoms): 6,232 s on 16 vCPUs (AMD EPYC).", "anneals by molecular dynamics, and relaxations with a learned potential, and not DFT (168 atoms): 100 s on one shared H100.", "relaxations with a learned potential, and not DFT (168 atoms): 1 s on one shared H100.", "rev-vdW-DF2 relaxation of a slab in our DFT code, 5 runs (168 atoms): 196 to 982 s each on 16 vCPUs (AMD EPYC, Intel Xeon).", "rev-vdW-DF2 single point on a slab in our DFT code, with a search for lower electronic states, 3 runs (168 atoms): 64 to 915 s each on 16 vCPUs (AMD EPYC, Intel Xeon).", "a search for a fragment's poses with the learned potential PET-MAD (177 atoms): 1,733 s on 16 vCPUs (AMD EPYC).", "a search for a step's saddles with the learned potential PET-MAD, 2 runs (177 to 201 atoms): 5,337 to 8,827 s each on 16 vCPUs (AMD EPYC, Intel Xeon).", "a search for a fragment's poses among spectators with the learned potential PET-MAD (201 atoms): 1,494 s on 16 vCPUs (Intel Xeon).", "rev-vdW-DF2 search for a saddle and its ends in our DFT code, with the learned potential PET-MAD choosing the steps (201 atoms): 24,989 s on 16 vCPUs (Intel Xeon).", "r²SCAN+rVV10 single point on a slab in our DFT code, with a search for lower electronic states (168 atoms): 525 s on 16 vCPUs (Intel Xeon).", "optB88-vdW single point on a slab in our DFT code, with a search for lower electronic states (168 atoms): 92 s on 16 vCPUs (AMD EPYC).", "RPBE single point on a slab in our DFT code, with a search for lower electronic states (168 atoms): 70 s on 16 vCPUs (AMD EPYC).", "rev-vdW-DF2 single point on a slab in our DFT code, with a search for lower electronic states (201 atoms): 452 s on 32 vCPUs (Intel Xeon).", "r²SCAN+rVV10 single point on a slab in our DFT code, with a search for lower electronic states (201 atoms): 745 s on 32 vCPUs (Intel Xeon).", "optB88-vdW single point on a slab in our DFT code, with a search for lower electronic states (201 atoms): 541 s on 32 vCPUs (AMD EPYC).", "RPBE single point on a slab in our DFT code, with a search for lower electronic states (201 atoms): 271 s on 32 vCPUs (AMD EPYC).", "rev-vdW-DF2 force constants of an adsorbate by finite differences in our DFT code, 6 runs (201 atoms): 1,290 to 1,794 s each on 16 vCPUs (AMD EPYC)."]}